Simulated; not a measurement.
{"formula": "TiSi2", "space_group": "Fddd", "property": "the elastic constants, and the bulk, shear and Young's moduli", "method": {"name": "small strains, starting from the crystal as relaxed in r²SCAN+rVV10", "program": "our DFT code", "run_in": "r²SCAN+rVV10", "as_run": ["Our DFT code strained the relaxed crystal, in r²SCAN+rVV10."], "in_general": "The cell is strained slightly along each independent direction, its atoms are relaxed, and the elastic constants are read from the stresses, in the ground state's own method and magnetic order. The moduli are Hill's means for a dense polycrystal at 0 K. They say how a perfect crystal gives at first, and nothing of when it yields or breaks. Our DFT code, VASP or ABINIT gives the forces and stresses, and our own scripts fit the constants to them. Outside our DFT code they also relax the atoms, and they correct VASP's stress for its cutoff."}, "notes": ["Our DFT code strained the relaxed crystal, in r²SCAN+rVV10."], "structure": {"origin_choice": 2, "cell": {"a": 4.769, "b": 8.21, "c": 8.513}, "sites": [["Ti", "8a", 0.125, 0.125, 0.125], ["Si", "16f", 0.125, 0.4623, 0.125]], "relaxed_in": "r²SCAN+rVV10", "starting_structure": "a measured one from the Crystallography Open Database"}, "values": {"bulk_modulus_in_GPa": 152, "shear_modulus_in_GPa": 124, "Young's_modulus_in_GPa": 292}, "notes_on_the_results": {"notes": ["Elastic constants in GPa (atoms relaxed under strains of about 2%, x along a and y in the plane of a and b): C₁₁ = 345, C₁₂ = 23.0, C₁₃ = 87.6, C₂₂ = 336, C₂₃ = 25.0, C₃₃ = 435, C₄₄ = 79.3, C₅₅ = 114, C₆₆ = 125.", "A polycrystal, by Hill's mean: bulk modulus 152 GPa, shear modulus 124 GPa, Young's modulus 292 GPa, Poisson's ratio 0.18."]}, "run_times": {"this_calculation": ["Our DFT code, r²SCAN+rVV10 relaxation in a fixed cell for the elastic constants, 6 runs (6 atoms, 14×14×14 k-mesh): from 29 s (4 steps) to 80 s (5 steps) on 16 vCPUs, summing to 5.1 min."]}}